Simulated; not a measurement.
{"formula": "Cs4B9Se9", "space_group": "P-1", "property": "Bader charges", "method": {"name": "r²SCAN+rVV10, with Bader's analysis of the density", "program": "our DFT code", "known_error": "In our tests on over 100 crystals, our DFT code's and VASP's mean charges of an element differed by 0.01 e in the median, and by about 0.3 e at most, in perchlorates, where our DFT code's match a calculation with all the electrons."}, "notes": ["Sites are numbered by element in the order of the structure's list, and are given only where an element's atoms differ by 0.05 e or more.", "A Bader charge is not an oxidation state: in a salt it's usually smaller, and in an alloy it also counts how the atoms share the space.", "Our own script averages the atoms' charges, and gives any maximum of the density on a bond between two like atoms of a non-metal or metalloid to those atoms.", "The remaining notes are on the crystal's structure and ground state.", "The gap in r²SCAN+rVV10 is typically 20 to 30% too narrow, by our tests."], "values": {"mean_charges_e": {"Cs": 0.81, "B": 0.48, "Se": -0.84}, "charges_of_unlike_sites_e": {"Cs1": 0.81, "Cs2": 0.8, "Cs3": 0.8, "Cs4": 0.85, "B1": 0.25, "B2": 0.27, "B3": 0.27, "B4": 0.25, "B5": 0.25, "B6": 0.26, "B7": 0.94, "B8": 0.91, "B9": 0.92, "Se1": -0.81, "Se2": -0.74, "Se3": -0.77, "Se4": -0.98, "Se5": -0.8, "Se6": -0.81, "Se7": -0.75, "Se8": -0.96, "Se9": -0.96}, "mean_basin_volumes_Å3": {"Cs": 39.4, "B": 7.3, "Se": 37.6}}, "structure": {"cell": {"a": 10.652, "b": 10.712, "c": 11.031, "alpha": 103.53, "beta": 91.33, "gamma": 109.39}, "sites": [["Cs", "2i", 0.0048, 0.1423, 0.3741], ["Cs", "2i", 0.3686, 0.1123, 0.134], ["Cs", "2i", 0.3741, 0.7458, 0.5263], ["Cs", "2i", 0.3821, 0.3289, 0.7426], ["B", "2i", 0.025, 0.3822, 0.8787], ["B", "2i", 0.0311, 0.658, 0.9803], ["B", "2i", 0.0374, 0.4902, 0.1449], ["B", "2i", 0.1311, 0.5591, 0.9186], ["B", "2i", 0.1354, 0.4539, 0.022], ["B", "2i", 0.1374, 0.6233, 0.0832], ["B", "2i", 0.181, 0.857, 0.3066], ["B", "2i", 0.2367, 0.8307, 0.8552], ["B", "2i", 0.253, 0.423, 0.2589], ["Se", "2i", 0.0175, 0.2289, 0.7297], ["Se", "2i", 0.0823, 0.8419, 0.9464], ["Se", "2i", 0.0974, 0.4744, 0.311], ["Se", "2i", 0.2637, 0.0131, 0.4434], ["Se", "2i", 0.2775, 0.6578, 0.8283], ["Se", "2i", 0.2896, 0.4067, 0.0801], ["Se", "2i", 0.2895, 0.7749, 0.1938], ["Se", "2i", 0.3424, 0.9815, 0.796], ["Se", "2i", 0.3662, 0.3969, 0.3789]], "relaxed_in": "r²SCAN+rVV10", "starting_structure": "a measured one from the Crystallography Open Database"}, "ground_state": {"method": "r²SCAN+rVV10", "program": "our DFT code", "energy_above_hull_meV_per_atom": 0, "magnetic_order": "none"}, "notes_on_the_results": {"notes": ["The basins leave out 2% of the cell, where the density is under 0.001 electrons per bohr³."]}, "run_times": {"this_property": ["Our DFT code, r²SCAN+rVV10 single point with Bader charges (44 atoms, 36 k-points): 59 s on 16 vCPUs (AMD EPYC)."]}}